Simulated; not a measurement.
{"formula": "C4H10Cl4S2Te", "space_group": "P2_1", "property": "orbital make-up of the electronic states", "method": {"name": "r²SCAN+rVV10, with Löwdin's projections of the states", "program": "our DFT code", "known_error": "In our tests on 61 crystals, our DFT code and VASP agreed within 0.05 eV on a centre and 1 point on a share nine times in ten, but another choice of orbitals often changes a share by 10 to 60% of itself, and typically moves a centre by 0.1 eV, or by 0.3 for an early metal's d and 0.7 for a metal's p."}, "notes": ["Our DFT code projects the states on free atoms' orbitals, made orthogonal by Löwdin's method, and our own script averages over energy, so counts and shares are approximate.", "A shell's centre is the mean energy of the middle 80% of its filled states, over all its element's atoms, and its marks are the means around their 10% and 90% points. Its count includes its share of the bonds, so a formally empty shell has one too.", "Energies are from the valence-band top, and states are counted down to −12 eV, or −17 for C 2p, Te 5s, Te 5p, S 3p and Cl 3p. A shell may have gaps between its marks, so its centre is a mean and needn't be a level. Weight in a distant band can pull a mark far out, and the centre too.", "The shares of the highest filled and the lowest empty state are means over any states that are degenerate with them. Those within 0.3 eV can differ, since a flatter band nearby can outweigh that state.", "The rest of the states lies in shells that aren't named, such as most elements' outer s, or in no orbital, as between the atoms.", "These states are calculated without spin–orbit coupling, which would split Te 5p.", "The remaining notes are on the crystal's structure and ground state.", "In a crystal of molecules, the gap in r²SCAN+rVV10 was typically 35 to 45% narrower than by G₀W₀ in our tests.", "With spin–orbit coupling a gap in r²SCAN+rVV10 is usually too narrow, so it needn't be nearer the real one than the gap without."], "values": {"filled_shells": {"C 2p": {"electrons_per_atom": 3.4, "centre_eV": null, "lower_mark_eV": null, "upper_mark_eV": -3.0}, "H 1s": {"electrons_per_atom": 0.6, "centre_eV": -5.41, "lower_mark_eV": -9.2, "upper_mark_eV": -2.9}, "Te 5s": {"electrons_per_atom": 2.0, "centre_eV": -10.8, "lower_mark_eV": -15.8, "upper_mark_eV": -0.8}, "Te 5p": {"electrons_per_atom": 2.7, "centre_eV": null, "lower_mark_eV": null, "upper_mark_eV": -3.7}, "S 3p": {"electrons_per_atom": 4.0, "centre_eV": null, "lower_mark_eV": null, "upper_mark_eV": -0.8}, "Cl 3p": {"electrons_per_atom": 5.5, "centre_eV": -2.19, "lower_mark_eV": -4.6, "upper_mark_eV": -1.3}}, "shares_within_0.3_eV_of_the_valence_band_top_percent": {"Cl 3p": 43, "S 3p": 34, "Te 5s": 14, "H 1s": 4, "C 2p": 3, "Te 5p": 1, "the rest": 1}, "shares_within_0.3_eV_of_the_conduction_band_bottom_percent": {"Te 5p": 50, "Cl 3p": 22, "S 3p": 17, "H 1s": 1, "C 2p": 1, "the rest": 8}, "shares_of_the_highest_filled_state_percent": {"Cl 3p": 46, "S 3p": 32, "Te 5s": 14, "H 1s": 4, "C 2p": 2, "the rest": 1}, "shares_of_the_lowest_empty_state_percent": {"Te 5p": 52, "Cl 3p": 24, "S 3p": 12, "C 2p": 2, "H 1s": 1, "the rest": 9}}, "structure": {"cell": {"a": 7.295, "b": 11.536, "c": 7.946, "beta": 116.32}, "sites": [["C", "2a", 0.0492, 0, 0.2597], ["C", "2a", 0.3227, 0.7367, 0.1637], ["C", "2a", 0.3915, 0.2149, 0.455], ["C", "2a", 0.4491, 0.0898, 0.4472], ["H", "2a", 0.0097, 0.588, 0.755], ["H", "2a", 0.0609, 0.4397, 0.731], ["H", "2a", 0.0784, 0.9767, 0.1408], ["H", "2a", 0.2285, 0.7805, 0.2188], ["H", "2a", 0.2333, 0.2338, 0.3572], ["H", "2a", 0.2898, 0.6441, 0.1492], ["H", "2a", 0.2954, 0.7738, 0.0284], ["H", "2a", 0.3983, 0.569, 0.4444], ["H", "2a", 0.4492, 0.0732, 0.3116], ["H", "2a", 0.4894, 0.2715, 0.4194], ["Te", "2a", 0.1882, 0.0974, 0.7456], ["S", "2a", 0.2815, 0.9827, 0.4733], ["S", "2a", 0.4142, 0.2661, 0.6792], ["Cl", "2a", 0.0597, 0.4503, 0.2326], ["Cl", "2a", 0.0952, 0.7137, 0.5122], ["Cl", "2a", 0.1948, 0.2279, 0.9927], ["Cl", "2a", 0.5003, 0.994, 0.9758]], "relaxed_in": "r²SCAN+rVV10", "starting_structure": "a measured one from the Crystallography Open Database"}, "ground_state": {"method": "r²SCAN+rVV10", "program": "our DFT code", "energy_above_hull_meV_per_atom": 14, "magnetic_order": "none"}, "notes_on_the_results": {"notes": ["Part of C 2p lies far down, among the s bands, which pull its lower mark down to −9.5 eV, and can pull its centre too, which comes out at −5.44 eV, so neither is given as a value.", "Part of Te 5p lies far down, among the s bands, which pull its lower mark down to −13.7 eV, and can pull its centre too, which comes out at −5.62 eV, so neither is given as a value.", "Part of S 3p lies far down, among the s bands, which pull its lower mark down to −9.3 eV, and can pull its centre too, which comes out at −3.61 eV, so neither is given as a value."]}, "run_times": {"this_property": ["Our DFT code, r²SCAN+rVV10 single point with density of states (42 atoms, 48 k-points, 360-point k-mesh for the density of states): 2.2 min on 16 vCPUs (AMD EPYC)."]}}